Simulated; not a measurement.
{"formula": "YCu2GeSi", "space_group": "I4mm", "property": "Bader charges", "method": {"name": "r²SCAN, with Bader's analysis of the density", "program": "our DFT code", "known_error": "In our tests on over 100 crystals, our DFT code's and VASP's mean charges of an element differed by 0.01 e in the median, and by about 0.3 e at most, in perchlorates, where our DFT code's match a calculation with all the electrons."}, "notes": ["A Bader charge is not an oxidation state: in a salt it's usually smaller, and in an alloy it also counts how the atoms share the space.", "Our own script averages the atoms' charges, and gives any maximum of the density on a bond between two like atoms of a non-metal or metalloid to those atoms.", "Electrons between the atoms, as in an electride, count as an atom's unless the density has a maximum there."], "structure": {"cell": {"a": 3.999, "c": 10.079}, "sites": [["Y", "2a", 0, 0, 0], ["Cu", "4b", 0, 0.5, 0.2437], ["Ge", "2a", 0, 0, 0.382], ["Si", "2a", 0, 0, 0.6199]], "relaxed_in": "r²SCAN", "starting_structure": "a calculated one from the Open Quantum Materials Database"}, "values": {"mean_charges_e": {"Y": 1.71, "Cu": -0.25, "Ge": -0.81, "Si": -0.39}, "mean_basin_volumes_Å3": {"Y": 15.2, "Cu": 14.1, "Ge": 19.9, "Si": 17.2}}, "ground_state": {"method": "r²SCAN", "program": "our DFT code", "energy_above_hull_meV_per_atom": 0, "magnetic_order": "none"}, "run_times": {"this_property": ["Our DFT code, r²SCAN single point with Bader charges (5 atoms, 1,125 k-points): 18 s on 4 vCPUs (AMD EPYC)."]}}